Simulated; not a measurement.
{"formula": "SnS2", "space_group": "P-3m1", "property": "shifts of the vibrations at Γ with pressure", "method": {"name": "harmonic modes at Γ, from force constants by displacements in r²SCAN+rVV10, in cells with 2% less and more volume, with the shape and atoms relaxed", "program": "Our DFT code, with our own scripts for the modes and their slopes", "known_error": "In our tests on 14 insulators without moments, half of 62 measured slopes, all under 10 cm⁻¹ per GPa, were met within 0.4, and nine in ten within 1.1."}, "notes": ["A Grüneisen parameter is −d ln ν/d ln V, and a slope is that times the frequency over the bulk modulus, both at zero pressure and 0 K.", "Polar modes are taken at their transverse frequencies.", "In our tests, two codes' Grüneisen parameters differed by up to 0.15 for lines above 170 cm⁻¹, and mostly by up to 0.4 for those from 90 to 150, and none under 90 was compared.", "The values leave out spin–orbit coupling.", "The remaining notes are on the crystal's structure and ground state.", "The gap in r²SCAN+rVV10 is typically 20 to 30% too narrow, by our tests."], "structure": {"cell": {"a": 3.661, "c": 5.965}, "sites": [["Sn", "1a", 0, 0, 0], ["S", "2d", "1/3", "2/3", 0.2455]], "relaxed_in": "r²SCAN+rVV10", "starting_structure": "a measured one from the Crystallography Open Database"}, "values": {"highest_mode_slope_cm-1_per_GPa": 1.0, "highest_mode_gruneisen_parameter": 0.07, "least_gruneisen_parameter_of_modes_from_50_cm-1": 0.07, "modes": [{"frequency_cm-1": 208, "symmetry": "Eu", "allowed_in": "infrared", "gruneisen_parameter": 0.4, "slope_cm-1_per_GPa": 3.4, "kinetic_energy_and_motion": "S 65%, Sn 35%; stretches Sn–S"}, {"frequency_cm-1": 210, "symmetry": "Eg", "allowed_in": "Raman", "gruneisen_parameter": 0.85, "slope_cm-1_per_GPa": 7.1, "kinetic_energy_and_motion": "S 100%"}, {"frequency_cm-1": 318, "symmetry": "A1g", "allowed_in": "Raman", "gruneisen_parameter": 0.46, "slope_cm-1_per_GPa": 5.9, "kinetic_energy_and_motion": "S 100%"}, {"frequency_cm-1": 344, "symmetry": "A2u", "allowed_in": "infrared", "gruneisen_parameter": 0.07, "slope_cm-1_per_GPa": 1.0, "kinetic_energy_and_motion": "S 65%, Sn 35%"}], "bulk_modulus_GPa": 25, "percent_change_of_axes_for_1_percent_of_volume": {"a": 0.09, "c": 0.83}}, "measured": ["The measured highest infrared-active phonon that isn't an LO mode is 339 cm⁻¹, at room temperature, by far-infrared reflectivity, on a single crystal (Mitrinovic, Fizika, 1978).", "A measured frequency includes anharmonicity, which a harmonic one leaves out, and a mode that the measurement doesn't see can lie higher.", "Measured: bulk modulus 27.9 GPa."], "ground_state": {"method": "r²SCAN+rVV10", "program": "our DFT code", "energy_above_hull_meV_per_atom": 0, "magnetic_order": "none"}, "repeats": [{"of": "the vibrations' shifts with pressure", "report": ["The three cells' force constants were calculated again, by displacements in VASP with r²SCAN+rVV10, which gives a Grüneisen parameter of 0.47 at 318 cm⁻¹ and 0.07 at 344 cm⁻¹. The strained cells and the bulk modulus are the first calculation's, and weren't repeated."]}], "notes_on_the_results": {"notes": ["A separate calculation of its harmonic spectrum, by frozen waves, found no imaginary mode at its own wavevectors."]}, "run_times": {"this_property": ["Our DFT code, r²SCAN+rVV10 relaxation in a fixed cell, 5 runs (3 atoms, 700 k-points): from 8 s (1 step) to 11 s (2 steps) on 4 vCPUs (AMD EPYC), summing to 48 s.", "Our DFT code, r²SCAN+rVV10 finite-difference Γ-point phonons with their ground state, 3 runs (3 atoms, 243 k-points): 17 to 20 s each on 4 vCPUs (AMD EPYC), summing to 57 s.", "Together these used 7.0 vCPU-minutes."]}}